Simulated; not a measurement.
{"material": "amorphous Si₈₂H₁₈ at 2.341 g/cm³", "family": "covalent amorphous films", "design": {"base": "Si", "second": "H", "second_percent": 18, "third": null, "third_percent": 0, "fourth": null, "fourth_percent": 0, "packing": 104}, "nominal_atomic_percent": {"H": 18.0, "Si": 82.0}, "method": "One cell of this glass, which learned potentials quenched from the melt and DFT then relaxed. One cell's values scatter about the glass's. Springs hindered gas molecules from forming while it was hot, and where there is Si they also hinder any O from bonding to C or H. The density is an input. So fast a quench leaves far more dangling bonds than a real film has, and the composition may really crystallise or unmix. VASP then calculated the cells in r²SCAN+rVV10 at one k-point, without spin. A cell counts as relaxed if no force is over 0.15 eV/Å. A learned potential proposes how the ions follow a strain or a field, and directions in which it slides are pinned. That can leave one cell's modulus a fifth too high. The moduli are Voigt's averages, an upper bound. Neighbours are counted within 0.4 Å of the sum of their covalent radii but not across four-membered rings, and their means are over the atoms other than hydrogen. The mean bond length averages each kind of bond's median, and leaves out bonds to hydrogen. The formation energy is from the elements' crystals and molecules, whose runs had their own cutoff and k-meshes, with no correction. The electrons' responses are plain r²SCAN's. The spectrum is of independent electrons on a finer mesh, with the empty bands raised by HSE06's shift. The index is at 633 nm, from ε∞ in a finite field, with that spectrum's dispersion. A defect's absorption can pull a cell's index below √ε∞.", "check_against_measurements": {"summary": "Against measurements on deposited films, at their measured densities, this method's mean error, and its root-mean-square error in a change, were: Young's modulus 15% high and 31% (9 cases, and 4 with no value); index 31% high and 76% (10 cases, and 7 with no value); dielectric constant κ 4% low and 23% (13 cases, and 1 with no value). Over amorphous materials of all sorts, they were 1% high and 2% for 50 bond lengths, and 1% high and 13% for 53 coordination numbers. The index did no better than predicting no change. No formation energy or thermal conductivity was compared.", "properties": {"Young's modulus": {"bar": "missed, with an error in a change of 31%, against a bar of 22% and 143% for predicting no change", "least_change_taken_as_resolved": "37%"}, "dielectric constant κ": {"bar": "missed, with an error in a change of 23%, against a bar of 15% and 40% for predicting no change", "least_change_taken_as_resolved": "27%"}, "mean bond length": {"bar": "missed, with an error in a change of 2.7% among films, against a bar of 2% and 22% for predicting no change", "least_change_taken_as_resolved": "4%"}, "mean coordination number": {"bar": "missed, with an error in a change of 13% (15% among films), against a bar of 10% and 69% for predicting no change", "least_change_taken_as_resolved": "17%"}}, "failed": {"refractive index": "an error in a change of 76%, against a bar of 3.5% and 18% for predicting no change"}}, "atoms_in_the_cell": {"H": 20, "Si": 92}, "density_g_per_cm3": 2.341, "youngs_modulus_gpa": 92.616, "mean_coordination": 4.0, "mean_bond_length_angstrom": 2.325, "formation_energy_ev_per_atom": 0.236, "pressure_gpa": 4.942, "bulk_modulus_gpa": 73.265, "shear_modulus_gpa": 35.917, "hse06_gap_between_levels_at_gamma_ev": 0.228, "failures": ["It gave no response to a field. Its gap in r²SCAN is under 0.25 eV, which is too narrow for a finite field."], "structure_from_the_learned_potential": {"cubic_cell_side_angstrom": 12.27, "positions_angstrom": {"H": [[11.086, 10.065, 2.123], [9.741, 6.145, 10.874], [0.596, 10.222, 3.301], [9.894, 0.165, 0.086], [9.534, 0.348, 2.28], [0.424, 9.75, 11.925], [11.148, 6.018, 0.694], [11.488, 10.718, 4.763], [2.094, 9.989, 10.469], [11.99, 1.28, 0.984], [0.932, 5.006, 1.202], [2.47, 11.576, 7.327], [11.682, 11.262, 0.65], [11.321, 4.087, 10.629], [2.075, 3.711, 10.103], [1.764, 2.3, 11.57], [0.796, 5.289, 10.769], [9.099, 6.061, 0.386], [0.185, 3.223, 12.16], [12.06, 12.109, 2.892]], "Si": [[10.976, 11.726, 9.923], [4.535, 4.568, 11.908], [2.186, 0.951, 11.143], [9.222, 11.329, 11.607], [8.626, 10.489, 4.629], [9.125, 9.068, 0.017], [10.171, 4.801, 4.179], [9.48, 8.401, 4.08], [3.038, 3.935, 5.816], [3.072, 6.203, 3.049], [7.512, 0.688, 6.566], [7.408, 6.508, 5.968], [8.166, 4.916, 0.386], [4.918, 2.304, 0.196], [8.454, 6.318, 3.907], [10.726, 11.604, 5.697], [9.245, 6.665, 7.315], [2.588, 9.114, 5.594], [5.702, 1.627, 5.576], [4.257, 8.001, 9.806], [10.022, 3.469, 10.233], [6.861, 3.643, 5.455], [3.025, 8.119, 11.823], [11.862, 7.778, 9.613], [0.07, 1.806, 7.972], [0.886, 6.921, 2.969], [8.419, 10.149, 8.408], [4.408, 10.09, 8.718], [5.65, 10.506, 12.145], [0.341, 2.498, 4.274], [7.326, 11.739, 0.826], [11.872, 8.853, 7.549], [3.579, 9.706, 2.991], [5.166, 10.049, 6.495], [7.065, 5.644, 2.247], [3.954, 6.481, 0.916], [6.417, 7.221, 10.161], [2.122, 2.561, 2.682], [3.796, 1.114, 1.933], [0.874, 0.162, 9.474], [10.317, 1.502, 9.065], [8.047, 1.612, 8.617], [3.62, 4.056, 3.598], [0.5, 3.588, 1.281], [3.567, 10.056, 0.721], [6.871, 8.54, 12.034], [3.957, 5.728, 6.833], [2.361, 11.971, 0.794], [4.571, 2.733, 8.86], [0.792, 4.29, 5.735], [2.474, 0.195, 6.138], [11.882, 7.245, 1.088], [9.861, 4.481, 7.995], [8.273, 7.931, 8.981], [7.174, 1.756, 0.328], [5.793, 9.018, 3.248], [4.357, 1.19, 10.51], [10.376, 8.781, 1.968], [10.914, 3.169, 2.711], [0.706, 5.777, 9.367], [7.754, 11.892, 9.826], [12.01, 6.061, 4.773], [3.796, 2.002, 6.788], [0.283, 0.847, 5.881], [7.345, 10.69, 6.509], [9.21, 2.898, 0.1], [3.366, 4.416, 9.901], [9.395, 1.239, 5.343], [6.155, 4.995, 7.177], [9.244, 1.578, 3.067], [7.012, 2.09, 2.596], [3.821, 7.208, 5.047], [2.855, 6.491, 8.708], [5.497, 0.519, 3.528], [1.836, 8.686, 7.7], [3.837, 11.095, 4.863], [5.522, 11.519, 10.122], [0.168, 12.217, 1.465], [5.962, 4.003, 3.357], [10.82, 7.662, 5.905], [5.945, 7.468, 1.549], [10.598, 10.716, 7.87], [12.2, 4.154, 7.86], [0.717, 8.335, 11.587], [6.74, 3.599, 8.996], [1.435, 9.045, 3.635], [2.164, 10.518, 9.063], [7.002, 11.029, 3.022], [9.239, 3.493, 5.92], [6.611, 5.021, 10.905], [5.892, 8.151, 5.379], [9.827, 7.602, 10.611]]}}, "structure_relaxed_by_dft": {"cubic_cell_side_angstrom": 12.27, "positions_angstrom": {"H": [[11.119, 10.005, 2.054], [9.644, 6.084, 10.812], [0.541, 10.158, 3.272], [9.854, 0.011, 0.282], [9.581, 0.3, 2.359], [0.373, 9.76, 11.905], [11.134, 5.954, 0.602], [11.485, 10.625, 4.905], [2.161, 10.075, 10.516], [11.956, 1.252, 1.013], [0.978, 4.956, 1.061], [2.336, 11.476, 7.333], [11.731, 11.213, 0.686], [11.358, 4.172, 10.579], [2.006, 3.674, 9.916], [1.922, 2.401, 11.651], [0.869, 5.302, 10.804], [9.021, 6.183, 0.405], [0.147, 3.091, 12.132], [12.117, 12.093, 2.937]], "Si": [[11.007, 11.846, 9.941], [4.49, 4.593, 11.839], [2.241, 1.039, 11.172], [9.328, 11.268, 11.585], [8.625, 10.48, 4.603], [9.109, 9.027, 0.037], [10.185, 4.796, 4.161], [9.498, 8.397, 4.081], [3.047, 3.878, 5.831], [3.067, 6.173, 3.031], [7.471, 0.672, 6.6], [7.409, 6.541, 5.959], [8.149, 4.979, 0.368], [4.986, 2.354, 0.189], [8.456, 6.318, 3.901], [10.704, 11.599, 5.748], [9.258, 6.693, 7.301], [2.527, 9.031, 5.565], [5.678, 1.606, 5.587], [4.248, 8.026, 9.8], [10.052, 3.526, 10.236], [6.834, 3.657, 5.492], [2.993, 8.131, 11.804], [11.808, 7.725, 9.636], [0.058, 1.824, 7.967], [0.862, 6.86, 2.929], [8.441, 10.161, 8.429], [4.428, 10.115, 8.697], [5.62, 10.511, 12.151], [0.358, 2.511, 4.254], [7.271, 11.795, 0.808], [11.835, 8.856, 7.614], [3.564, 9.694, 2.995], [5.204, 10.042, 6.487], [7.052, 5.641, 2.244], [3.926, 6.481, 0.889], [6.399, 7.246, 10.134], [2.134, 2.552, 2.67], [3.851, 1.153, 1.915], [0.915, 0.253, 9.509], [10.285, 1.568, 9.048], [8.014, 1.591, 8.654], [3.644, 4.028, 3.606], [0.524, 3.543, 1.22], [3.536, 10.069, 0.723], [6.855, 8.552, 12.029], [3.938, 5.697, 6.844], [2.383, 12.019, 0.8], [4.59, 2.765, 8.841], [0.806, 4.293, 5.734], [2.439, 0.132, 6.164], [11.866, 7.171, 1.048], [9.848, 4.508, 7.985], [8.26, 7.951, 8.963], [7.259, 1.834, 0.338], [5.779, 8.994, 3.232], [4.407, 1.23, 10.511], [10.393, 8.723, 1.96], [10.92, 3.178, 2.665], [0.709, 5.762, 9.394], [7.77, 11.873, 9.881], [12.02, 6.067, 4.778], [3.771, 1.935, 6.824], [0.278, 0.868, 5.857], [7.38, 10.672, 6.513], [9.3, 2.997, 0.127], [3.3, 4.408, 9.827], [9.37, 1.25, 5.398], [6.16, 5.048, 7.207], [9.298, 1.553, 3.125], [7.081, 2.1, 2.618], [3.805, 7.161, 5.033], [2.814, 6.589, 8.653], [5.552, 0.535, 3.495], [1.803, 8.762, 7.721], [3.786, 11.017, 4.912], [5.524, 11.529, 10.126], [0.189, 12.205, 1.496], [5.982, 3.995, 3.375], [10.847, 7.692, 5.905], [5.923, 7.458, 1.526], [10.617, 10.753, 7.927], [12.202, 4.17, 7.863], [0.679, 8.338, 11.582], [6.783, 3.634, 8.981], [1.401, 8.991, 3.589], [2.208, 10.603, 9.105], [6.989, 11.001, 3.004], [9.234, 3.523, 5.914], [6.594, 5.051, 10.882], [5.864, 8.126, 5.36], [9.774, 7.55, 10.618]]}}, "run_times": ["melt and quenches on learned NEPs in LAMMPS, and an anneal on PET-MAD-S 1.6, 6 runs (111 to 112 atoms): 2,718 to 5,247 s each on 4 vCPUs (AMD EPYC, Intel Xeon).", "r²SCAN+rVV10 relaxation in VASP, 6 runs (111 to 112 atoms): 249 to 949 s each on 16 vCPUs (AMD EPYC).", "r²SCAN response to a field in VASP, with no result, 3 runs: 35 to 54 s each on 16 vCPUs (AMD EPYC).", "r²SCAN+rVV10 elastic constants in VASP, 6 runs (111 to 112 atoms): 402 to 970 s each on 16 vCPUs (AMD EPYC, Intel Xeon).", "HSE06 levels in VASP, 4 runs (111 to 112 atoms): 66 to 146 s each on 16 vCPUs (AMD EPYC, Intel Xeon).", "r²SCAN optical spectrum in VASP, 4 runs (111 to 112 atoms): 218 to 480 s each on 16 vCPUs (AMD EPYC, Intel Xeon).", "r²SCAN response to a field in VASP (112 atoms): 1,764 s on 16 vCPUs (AMD EPYC).", "r²SCAN+rVV10 force constants in VASP (112 atoms): 464 s on 16 vCPUs (Intel Xeon)."]}